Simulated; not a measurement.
{"formula": "Al2(CN2)3", "space_group": "R-3c", "property": "Seebeck coefficient against doping and temperature", "of": {"carriers": "holes"}, "method": {"name": "Boltzmann equation at a constant relaxation time, on HSE06's bands with spin–orbit coupling, as our own script fitted them to its levels and r²SCAN's", "program": "The DFT code and BoltzTraP2 26.3.1", "known_error": "In our only tests with gaps over 1 eV in r²SCAN, on three oxides and TiCoSb, whose gaps reach 2.2 eV, it fell short of all 14 measured coefficients, typically by a third. Our checks add no k-points between the lines that a note describes, so a value can occasionally be off by several times what they show, above all where many bands cross near an edge, as in a supercell."}, "notes": ["Each mass is that of one parabolic band with as many holes and the same conductivity or Seebeck coefficient.", "The values without an axis are for grains of all orientations side by side.", "While one sign of carrier conducts, the coefficient depends on how the relaxation time changes with energy, and not on its length. The second set of values has scattering in proportion to the density of states, which in doped crystals missed measurements by more, nearly always falling short, and sometimes had the wrong sign.", "Doping only moves the Fermi level in the static crystal's bands, which is crude at 10²¹ per cm³. Phonon drag and polarons are left out, and whether the crystal can be so doped or so heated isn't calculated.", "The remaining notes are on the crystal's structure and ground state.", "The gap in r²SCAN is typically 20 to 30% too narrow, by our tests."], "caution": "Some of these results are doubtful; see the notes after them.", "structure": {"cell": {"a": 5.429, "c": 27.472}, "sites": [["Al", "12c", 0, 0, 0.1652], ["C", "18e", 0.3137, 0, 0.25], ["N", "36f", 0.001, 0.3874, 0.54]], "relaxed_in": "r²SCAN", "starting_structure": "a calculated one from the Alexandria database"}, "values": {"net_doping_per_cm3": [1e+18, 1e+19, 1e+20, 1e+21], "seebeck_coefficient_microvolt_per_K": {"300 K": [700, 502, 307, 132], "600 K": [785, 586, 389, 196], "900 K": [823, 625, 426, 230]}, "seebeck_coefficient_with_scattering_by_density_of_states_microvolt_per_K": {"300 K": [652, 455, 263, 105], "600 K": [748, 550, 353, 166], "900 K": [790, 592, 394, 200]}, "seebeck_coefficient_by_axis_microvolt_per_K": {"a": {"300 K": [702, 504, 310, 138], "600 K": [790, 592, 394, 201], "900 K": [827, 629, 431, 233]}, "c": {"300 K": [691, 492, 295, 108], "600 K": [760, 561, 364, 170], "900 K": [801, 603, 405, 210]}}, "conductivity_over_relaxation_time_1e18_per_ohm_m_s": {"300 K": [0.015, 0.15, 1.5, 15], "600 K": [0.015, 0.15, 1.5, 15], "900 K": [0.014, 0.14, 1.4, 14]}, "conductivity_over_relaxation_time_by_axis_1e18_per_ohm_m_s": {"a": {"300 K": [0.018, 0.18, 1.7, 17], "600 K": [0.018, 0.18, 1.8, 18], "900 K": [0.017, 0.17, 1.7, 17]}, "c": {"300 K": [0.0097, 0.097, 0.96, 8.7], "600 K": [0.0081, 0.081, 0.8, 7.4], "900 K": [0.0069, 0.069, 0.69, 6.5]}}, "fermi_level_below_the_valence_band_top_eV": {"300 K": [-0.15, -0.09, -0.02, 0.06], "600 K": [-0.35, -0.23, -0.11, 0.03], "900 K": [-0.56, -0.39, -0.21, -0.01]}, "conductivity_mass_in_electron_masses": {"300 K": [1.9, 1.9, 1.9, 1.9], "600 K": [1.9, 1.9, 1.9, 1.9], "900 K": [2.0, 2.0, 2.0, 2.0]}, "seebeck_mass_in_electron_masses": {"300 K": [4.9, 4.9, 5.0, 5.1], "600 K": [4.8, 4.8, 4.8, 4.6], "900 K": [4.3, 4.3, 4.3, 4.1]}, "highest_power_factor_over_relaxation_time_1e10_W_per_m_K2_s": {"300 K": 25, "600 K": 56, "900 K": 72}, "doping_at_that_power_factor_per_cm3": {"300 K": 1e+21, "600 K": 1e+21, "900 K": 1e+21}, "seebeck_coefficient_at_that_power_factor_microvolt_per_K": {"300 K": 132, "600 K": 196, "900 K": 230}, "gap_of_these_bands_eV": 4.18}, "ground_state": {"method": "r²SCAN", "program": "dft", "energy_above_hull_meV_per_atom": 70, "magnetic_order": "none"}, "notes_on_the_results": {"notes": ["The bands are r²SCAN's, corrected by a fit to HSE06's own levels at 35 k-points. Near the edges the fit misses a point that is left out of it by about 1 meV, on average.", "The bands have a gap of 4.18 eV, against a gap of 3.41 eV in r²SCAN with spin–orbit coupling.", "Within 0.3 eV of their top, the valence bands have maxima at a point near k = (0.08, 0.08, 0) (6 valleys), at Γ (one valley, 0.04 eV lower) and at the zone-boundary point k = (0, 0, 1.5) (one valley, shared by 2 bands, 0.10 eV lower). Here k is in the reciprocal axes of the conventional cell. Valleys with a barrier of under 15 meV between them count as one. Where two bands cross, the interpolation can make the crossing look like a valley.", "The sums count the calculated bands' states within 1.2 eV of the band edges, with BoltzTraP2's limit on the Fermi function's argument (fd._FD_XMAX) set to 60. For the second set, our script finds the mean squared velocity at each energy in bins of 0.005 meV, on up to eight randomly shifted k-meshes.", "BoltzTraP2 interpolated the bands from 390 k-points that symmetry leaves distinct, and misses further points near the edges by about 2 meV. The crystal's lattice planes lie up to 9.2 Å apart, so each k-point near a band edge was put on a line of 16 across the zone, at right angles to those planes. As a check, the sums were repeated with lines of half as many, and with a Fourier series that is smoother from one line to the next, each time with other random shifts. That changes the given tables of Seebeck coefficients and conductivities by 2% or less, with a coefficient's size taken as at least 86 μV/K and at most 500.", "The highest power factor is sought among the dopings of 10¹⁷ to 10²¹ per cm³ that give the coefficient the carriers' own sign, and leave the Fermi level within 0.5 eV of the gap. At 300, 600 and 900 K it is still rising at one of those limits."]}, "run_times": {"this_property": ["r²SCAN+SOC single point with band energies, 4 runs (22 atoms, 49 k-points): from 7 s (bands at 5 k-points) to 24 s (bands at 91 k-points) on 16 vCPUs (AMD EPYC), summing to 60 s.", "Gaussian-process model of a hybrid's correction to the bands, 3 runs: 1 to 2 s each on 4 vCPUs (AMD EPYC), summing to 4 s.", "HSE06+SOC single point with band energies, 2 runs (22 atoms, 25 k-points, light settings): 1.9 min (bands at 18 k-points) and 1.9 min (bands at 12 k-points) on 16 vCPUs (AMD EPYC).", "r²SCAN+SOC single point with band energies, 2 runs (22 atoms, 49 k-points, bands at 127 k-points): 38 to 45 s each on 16 vCPUs (Intel Xeon).", "BoltzTraP2, band interpolation and Boltzmann transport, 3 runs (22 atoms, 8 bands): from 12 s (390 irreducible k-points) to 13 s (270 irreducible k-points) on 4 vCPUs (AMD EPYC), summing to 37 s.", "BoltzTraP2, band interpolation and search for valleys (22 atoms, 8 bands, 142 irreducible k-points): 3 s on 4 vCPUs (AMD EPYC).", "Together these used 1.7 vCPU-hours."]}}